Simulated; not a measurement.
{"property": "core-level binding energies and their shifts (XPS)", "surface": "Mo(110), with half a layer of O in threefold hollows (2×1)", "species": "benzotriazole (benzotriazole), adsorbed whole. 2 of its N are each bonded to 2 Mo of the surface.", "structure_from": "r²SCAN+rVV10 in our DFT code relaxed it, after a search with a learned potential. It's the lowest structure found in which the adsorbate stays whole, and its reactions, which may lead lower, weren't searched for. In that functional it lies at -2.20 eV from the clean slab and the free adsorbate.", "series": ["Core levels after adsorption of aromatic rings on Mo(110), with half a layer of O in threefold hollows (2×1), changing the ring", "Core levels after adsorption of benzotriazole on metals with adsorbed O, changing the metal, with its usual cover of O", "Core levels after adsorption of benzotriazole on the metals, nitrides and oxides that meet in selective deposition, changing the surface"], "slab": "The slab was cut from the bulk crystal, with 4 atomic layers. The lowest 2 are held at the bulk's places. Here its cell has 64 Mo, 8 O, 6 C, 3 N and 5 H in all, on 1.12 nm², which makes 0.89 of the added species per nm². The pattern of O is borrowed from W(110).", "definition": "A binding energy is the energy that takes one electron out of that atom's core shell, with the other electrons relaxed and the nuclei held, as in the main line of an X-ray photoelectron spectrum (XPS). It counts from the Fermi level. For a shift from a gas, the clean face's work function is added. A shift is this line less the other, so that a positive one is a higher binding energy. Its initial-state part is the change in the depth of the shell's Kohn–Sham level without a hole, and its final-state part is the rest, which is negative where the hole is better screened. Satellites, multiplets and vibrations are left out.", "method": "Plane-wave PAW DFT in VASP 6.6.1, in r²SCAN, RPBE and PBEsol, all on that one structure, with a cutoff of 450 eV, real-space projectors, Gaussian smearing of 0.15 eV, a Γ-centred 3×3 mesh, and the Coulomb kernel cut off across the vacuum. The PAW files are Mo_sv, O, C, N_GW and H. Each energy is the difference of two self-consistent total energies, with and without the hole (ΔSCF). The hole is spherical and has no spin, and the rest of the core is frozen. The runs have no spin. The electron goes to the Fermi level. Our own classical correction, for a charge and its mirror image with the calculated dipole, takes out the repulsion of the hole's periodic images. Charges are Bader's, from critic2, and count the hole's own. They're only a rough guide to a shift, since a hole makes its atom's basin swell, and the border between two atoms of one element moves easily. So a species' gain of Bader electrons overstates what the hole draws from the slab, most of all where its atom is bonded to the surface. A bond here is a distance within about 0.4 Å of the sum of two covalent radii.", "scale": "The calculation gives only differences, so each functional is made to match one measured line of each element, which no shift depends on: N 1s at 405.52 eV in NH3 gas (as given by Jana and Herbert, 2023); C 1s at 290.84 eV in CH4 gas (as given by Wang and Chong, 2025); Mo 3d5/2 at 227.9 eV from the Fermi level in molybdenum (as given by the X-Ray Data Booklet).", "known_errors": "Our lab check was on faces of metals, clean and with atoms or small molecules. r²SCAN missed 19 measured shifts of the substrate's own top atoms by 0.07 eV on average, or 20% of their mean size (RPBE by 0.06 eV and PBEsol by 0.06 eV), and by 0.1 at most, and had the right sign in 15 of the 15 of 0.2 eV or more. It missed 34 binding energies by 0.20 eV on average, or 0.05% (RPBE by 0.26 eV and PBEsol by 0.27 eV), and by 0.7 at most. In a change of those from one species or surface to another it missed by 0.29 eV, or 23% of the changes' mean size. That met our own marks. It had no case like this one, with such a species on this sort of substrate, so these values' errors may be larger. On the molecules by which we chose the PAW files, r²SCAN's shifts differed on average from those of all-electron PySCF, whose whole core relaxes, by 0.04 eV for N (1%; 8 molecules; 0.02 eV in the final-state part alone), 0.05 eV for C (1%; 10 molecules; 0.03 eV in the final-state part alone) and 0.17 eV for Mo (3%; 4 molecules; 0.04 eV in the final-state part alone). In tests on Al, Cu or Ru, a line moved by 0.02 eV on average and 0.07 at most with the holes twice as far apart, at the same coverage (6 holes, in PBEsol); by 0.01 eV on average and 0.02 at most with a finer k-mesh (6 holes, in PBEsol); by 0.04 eV on average and 0.14 at most with a cutoff of 600 eV and exact projectors (6 holes, in r²SCAN). At the top of a tall species the holes' distance moved one by 0.11 eV. No thicker slab of a metal was tested. No shift of a surface species from a free molecule was checked against measurements, and such a one also has the error of the face's vacuum level. The lines are for this coverage, and include the field of the species in the other cells. In three PBEsol tests outside metals, a quarter of the coverage moved a line by 0.14 to 0.37 eV, or 14 to 27% of the species' change to the vacuum level. A line also depends on its structure: bonds 0.02 Å shorter moved one molecule's Hf 4f by 0.22 eV.", "substrate": {"about": "Its own lines are of a hole in a supercell of 64 atoms of the bulk crystal, at the slab's calculated lattice. The scales' crystals have lattices of their own, so even a pure metal's line can differ a little from the one that sets its scale.", "binding_energy_eV": {"Mo 3d5/2": {"r²SCAN": 227.9, "RPBE": 227.9, "PBEsol": 227.9}}, "clean_face's_work_function_eV": {"r²SCAN": 5.09, "RPBE": 4.9, "PBEsol": 5.16}, "work_function_with_the_species_in_r²SCAN_eV": 3.76}, "lines": [{"line": "N 1s", "atom": "N1", "which_is": "N in benzotriazole, bonded to N and C, and to 2 Mo of the surface", "atoms_like_it_with_itself": 1, "bond_lengths_ang": {"N": [1.36], "C": [1.39], "surface Mo": [2.23, 2.3]}, "height_over_the_clean_face's_outermost_heavy_atom_ang": 0.7, "binding_energy_eV": {"r²SCAN": 399.63, "RPBE": 399.64, "PBEsol": 399.86}, "shifts": [{"from": "free benzotriazole's N bonded to N and C", "eV": {"r²SCAN": -0.46, "RPBE": -0.5, "PBEsol": -0.24}, "initial-state_part_in_r²SCAN_eV": 2.89, "final-state_part_in_r²SCAN_eV": -3.35}], "in_r²SCAN": {"bader_charge_without_and_with_the_hole_e": [-0.8, -0.89], "species'_gain_of_bader_electrons_with_the_hole": 0.93, "correction_for_the_hole's_images_already_included_eV": 0.0}}, {"line": "C 1s", "atom": "C2", "which_is": "C in benzotriazole, bonded to N and 2 C", "atoms_like_it_with_itself": 2, "bond_lengths_ang": {"N": [1.39], "C": [1.39, 1.41]}, "height_over_the_clean_face's_outermost_heavy_atom_ang": 1.9, "binding_energy_eV": {"r²SCAN": 285.64, "RPBE": 285.59, "PBEsol": 285.72}, "shifts": [{"from": "free benzotriazole's C bonded to N and 2 C (the one at 291.17 eV in r²SCAN, 1.38, 1.40 and 1.41 Å from its heavy neighbours)", "eV": {"RPBE": -0.55, "PBEsol": -0.41}, "initial-state_part_in_r²SCAN_eV": 2.03, "final-state_part_in_r²SCAN_eV": -2.46}], "in_r²SCAN": {"bader_charge_without_and_with_the_hole_e": [0.36, -0.84], "species'_gain_of_bader_electrons_with_the_hole": 0.8, "range_of_the_like_atoms'_initial-state_shifts_from_this_one_eV": [0.0, 0.22], "correction_for_the_hole's_images_already_included_eV": -0.03}}, {"line": "N 1s", "atom": "N3", "which_is": "N in benzotriazole, bonded to 2 N, and to 2 Mo of the surface", "atoms_like_it_with_itself": 1, "bond_lengths_ang": {"N": [1.34, 1.36], "surface Mo": [2.11, 2.65]}, "height_over_the_clean_face's_outermost_heavy_atom_ang": 0.7, "binding_energy_eV": {"r²SCAN": 400.02, "RPBE": 400.01, "PBEsol": 400.25}, "shifts": [{"from": "free benzotriazole's N bonded to 2 N", "eV": {"r²SCAN": -1.04, "RPBE": -1.09, "PBEsol": -0.82}, "initial-state_part_in_r²SCAN_eV": 2.66, "final-state_part_in_r²SCAN_eV": -3.7}], "in_r²SCAN": {"bader_charge_without_and_with_the_hole_e": [-0.27, -0.56], "species'_gain_of_bader_electrons_with_the_hole": 1.05, "correction_for_the_hole's_images_already_included_eV": -0.01}}, {"line": "N 1s", "atom": "N4", "which_is": "N in benzotriazole, bonded to H, N and C", "atoms_like_it_with_itself": 1, "bond_lengths_ang": {"H": [1.02], "N": [1.34], "C": [1.37]}, "height_over_the_clean_face's_outermost_heavy_atom_ang": 1.9, "binding_energy_eV": {"r²SCAN": 400.49, "RPBE": 400.47, "PBEsol": 400.59}, "shifts": [{"from": "free benzotriazole's N bonded to H, C and N", "eV": {"r²SCAN": -1.34, "RPBE": -1.41, "PBEsol": -1.24}, "initial-state_part_in_r²SCAN_eV": 1.63, "final-state_part_in_r²SCAN_eV": -2.97}], "in_r²SCAN": {"bader_charge_without_and_with_the_hole_e": [-0.84, -0.99], "species'_gain_of_bader_electrons_with_the_hole": 0.88, "correction_for_the_hole's_images_already_included_eV": -0.01}}, {"line": "C 1s", "atom": "C5", "which_is": "C in benzotriazole, bonded to H and 2 C", "atoms_like_it_with_itself": 4, "bond_lengths_ang": {"H": [1.08], "C": [1.39, 1.39]}, "height_over_the_clean_face's_outermost_heavy_atom_ang": 2.5, "binding_energy_eV": {"r²SCAN": 284.25, "RPBE": 284.21, "PBEsol": 284.31}, "shifts": [{"from": "free benzotriazole's C bonded to H and 2 C (the mean of 4 such atoms, at 290.61 eV in r²SCAN, which lie from 290.48 to 290.77)", "eV": {"r²SCAN": -1.27, "RPBE": -1.38, "PBEsol": -1.23}, "initial-state_part_in_r²SCAN_eV": 1.25, "final-state_part_in_r²SCAN_eV": -2.52}], "in_r²SCAN": {"bader_charge_without_and_with_the_hole_e": [0.11, -1.24], "species'_gain_of_bader_electrons_with_the_hole": 0.85, "range_of_the_like_atoms'_initial-state_shifts_from_this_one_eV": [-0.08, 0.18], "correction_for_the_hole's_images_already_included_eV": -0.01}}, {"line": "Mo 3d5/2", "atom": "Mo6", "which_is": "surface Mo bonded to O and 10 Mo, and to 2 N of the species", "atoms_like_it_with_itself": 1, "bond_lengths_ang": {"O": [2.07], "Mo": "2.63 to 3.17", "species N": [2.3, 2.65]}, "height_over_the_clean_face's_outermost_heavy_atom_ang": -1.1, "binding_energy_eV": {"r²SCAN": 228.21, "RPBE": 228.16, "PBEsol": 228.16}, "shifts": [{"from": "the substrate's own line", "eV": {"r²SCAN": 0.31, "RPBE": 0.26, "PBEsol": 0.26}, "initial-state_part_in_r²SCAN_eV": 0.46, "final-state_part_in_r²SCAN_eV": -0.15}], "in_r²SCAN": {"bader_charge_without_and_with_the_hole_e": [0.54, 0.1], "correction_for_the_hole's_images_already_included_eV": 0.0}}, {"line": "Mo 3d5/2", "atom": "Mo7", "which_is": "surface Mo bonded to O and 10 Mo, and to N of the species", "atoms_like_it_with_itself": 1, "bond_lengths_ang": {"O": [2.16], "Mo": "2.59 to 3.23", "species N": [2.11]}, "height_over_the_clean_face's_outermost_heavy_atom_ang": -1.1, "binding_energy_eV": {"r²SCAN": 228.04, "RPBE": 228.01, "PBEsol": 228.01}, "shifts": [{"from": "the substrate's own line", "eV": {"r²SCAN": 0.14, "RPBE": 0.12, "PBEsol": 0.12}, "initial-state_part_in_r²SCAN_eV": 0.25, "final-state_part_in_r²SCAN_eV": -0.11}], "in_r²SCAN": {"bader_charge_without_and_with_the_hole_e": [0.51, 0.06], "correction_for_the_hole's_images_already_included_eV": 0.0}}, {"line": "Mo 3d5/2", "atom": "Mo8", "which_is": "surface Mo bonded to 2 O and 10 Mo, and to N of the species", "atoms_like_it_with_itself": 1, "bond_lengths_ang": {"O": [2.05, 2.09], "Mo": "2.64 to 3.18", "species N": [2.23]}, "height_over_the_clean_face's_outermost_heavy_atom_ang": -1.1, "binding_energy_eV": {"r²SCAN": 228.4, "RPBE": 228.36, "PBEsol": 228.36}, "shifts": [{"from": "the substrate's own line", "eV": {"r²SCAN": 0.5, "RPBE": 0.46, "PBEsol": 0.46}, "initial-state_part_in_r²SCAN_eV": 0.57, "final-state_part_in_r²SCAN_eV": -0.07}], "in_r²SCAN": {"bader_charge_without_and_with_the_hole_e": [0.78, 0.32], "correction_for_the_hole's_images_already_included_eV": 0.0}}], "agreement_of_the_functionals": {"shifts_whose_sign_they_agree_on": 8, "shifts_whose_sign_they_disagree_on": 0, "their_mean_span": "0.14 eV, or 20% of the shifts' mean size"}, "clean_face's_top_atoms'_binding_energies_in_r²SCAN_eV": ["Mo bonded to 2 O and 10 Mo, 1.1 Å deep: 228.29", "Mo bonded to O and 10 Mo, 1.2 Å deep: 228.05", "Mo bonded to 14 Mo, 3.4 Å deep: 228.01"], "structure": {"about": "In Å, with z along the outward normal. The atoms with lines are numbered, and the rest of the species and the slab's nearest atoms follow.", "cell_ang": [[10.891, 0.0, 0.0], [-3.63, 10.268, 0.0], [0.0, 0.0, 24.0]], "atoms": ["N1 0.00 0.00 0.00", "C2 0.38 -0.55 1.21", "N3 0.35 1.31 0.01", "N4 0.96 1.58 1.17", "C5 0.25 -1.84 1.72", "Mo6 1.36 -0.30 -1.83", "Mo7 0.38 2.35 -1.83", "Mo8 -1.27 -0.34 -1.80", "C 0.82 -2.08 2.97", "C 1.49 -1.07 3.68", "C 1.61 0.22 3.18", "C 1.04 0.46 1.94", "H 0.74 -3.07 3.40", "H 1.93 -1.31 4.64", "H 2.13 0.99 3.73", "H 1.53 2.42 1.15", "H -0.28 -2.61 1.18", "O 1.97 3.24 -0.67", "O -2.73 0.62 -0.71", "O 2.84 0.59 -0.68", "O -1.81 -2.03 -0.71", "Mo -2.21 2.23 -1.85", "Mo 2.24 -2.78 -1.89", "Mo -0.47 4.88 -1.90", "Mo -0.38 0.99 -4.07", "Mo 0.51 -1.57 -4.09", "Mo 2.34 1.00 -4.03", "Mo -0.37 -2.92 -1.86", "Mo 1.45 3.57 -4.08", "Mo -2.20 -1.60 -4.08", "O -0.88 -4.54 -0.72", "Mo 4.19 -0.34 -1.85", "Mo -4.10 -0.22 -1.92", "Mo 3.27 2.22 -1.85", "O 3.68 -1.97 -0.71", "Mo -1.29 3.55 -4.10", "Mo -3.20 -2.78 -1.94", "Mo 2.37 4.80 -1.87", "Mo 3.24 -1.57 -4.04", "Mo -3.09 0.98 -4.06"]}, "run_times": ["the ground state of a slab in VASP, in PBEsol and then RPBE and then r²SCAN (86 atoms): 2,608 s on 16 vCPUs (AMD EPYC).", "a core hole of a slab in VASP, in PBEsol and then RPBE and then r²SCAN, 8 runs (86 atoms): 2,747 to 6,305 s each on 16 vCPUs (AMD EPYC, Intel Xeon)."]}